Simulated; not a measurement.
{"formula": "BaRh2GeAs", "space_group": "I4mm", "property": "orbital make-up of the electronic states", "method": {"name": "r²SCAN, with Löwdin's projections of the states", "program": "our DFT code", "known_error": "In our tests on 61 crystals, our DFT code and VASP agreed within 0.05 eV on a centre and 1 point on a share nine times in ten, but another choice of orbitals often changes a share by 10 to 60% of itself, and typically moves a centre by 0.1 eV, or by 0.3 for an early metal's d and 0.7 for a metal's p."}, "notes": ["Our DFT code projects the states on free atoms' orbitals, made orthogonal by Löwdin's method, and our own script averages over energy, so counts and shares are approximate.", "A shell's centre is the mean energy of the middle 80% of its filled states, over all its element's atoms, and its marks are the means around their 10% and 90% points. Its count includes its share of the bonds, so a formally empty shell has one too.", "Energies are from the Fermi level, and states are counted down to −12 eV, or −17 for Ba 5p, Ge 4s, Ge 4p, As 4s and As 4p. A shell may have gaps between its marks, so its centre is a mean and needn't be a level. Weight in a distant band can pull a mark far out, and the centre too.", "Densities of states are of both spins, and are converged to about 5%, except beside narrow peaks and in dips. Those at the Fermi level are averaged over about 0.1 eV, so beside a steep edge they take in its tail.", "The rest of the states lies in shells that aren't named, such as most elements' outer s, or in no orbital, as between the atoms. Most metals' empty p shells aren't projected on, so their neighbours' counts and shares take in part of that weight.", "The empty d shell of Ba is projected on for the shares, and not for the counts.", "The d shell of Ba is wide enough to take in part of the neighbours' states, so its weight at the Fermi level can be too high.", "These states are calculated without spin–orbit coupling, which would split Ba 5p."], "values": {"filled_shells": {"Ba 5p": {"electrons_per_atom": 6.0, "centre_eV": -14.29, "lower_mark_eV": -14.7, "upper_mark_eV": -13.6}, "Rh 4d": {"electrons_per_atom": 8.3, "centre_eV": -3.19, "lower_mark_eV": -5.2, "upper_mark_eV": -1.6}, "Ge 4s": {"electrons_per_atom": 1.6, "centre_eV": -9.05, "lower_mark_eV": -9.8, "upper_mark_eV": -3.4}, "Ge 4p": {"electrons_per_atom": 3.0, "centre_eV": -3.34, "lower_mark_eV": -5.5, "upper_mark_eV": -1.0}, "As 4s": {"electrons_per_atom": 1.7, "centre_eV": -11.97, "lower_mark_eV": -12.8, "upper_mark_eV": -7.3}, "As 4p": {"electrons_per_atom": 3.8, "centre_eV": -4.21, "lower_mark_eV": -5.7, "upper_mark_eV": -1.3}}, "states_at_the_fermi_level_per_eV_per_atom": 0.44, "mean_states_per_eV_per_atom_in_ranges_from_the_fermi_level": {"−1.5 to 0 eV": 0.32, "−0.3 to 0 eV": 0.3, "0 to 0.3 eV": 0.59, "0 to 1.5 eV": 0.68}, "shares_at_the_fermi_level_percent": {"Rh 4d": 38, "Ba 5d": 24, "As 4p": 14, "Ge 4p": 13, "As 4s": 1, "Ge 4s": 1, "the rest": 9}, "states_at_the_fermi_level_per_eV_per_atom_of_its_element": {"Ba 5d": 0.52, "Rh 4d": 0.41, "Ge 4s": 0.025, "Ge 4p": 0.29, "As 4s": 0.028, "As 4p": 0.3}}, "structure": {"cell": {"a": 4.093, "c": 12.914}, "sites": [["Ba", "2a", 0, 0, 0], ["Rh", "4b", 0, 0.5, 0.2463], ["Ge", "2a", 0, 0, 0.3491], ["As", "2a", 0, 0, 0.6451]], "relaxed_in": "r²SCAN", "starting_structure": "a calculated one from the Open Quantum Materials Database"}, "ground_state": {"method": "r²SCAN", "program": "our DFT code", "energy_above_hull_meV_per_atom": 0, "magnetic_order": "none"}, "notes_on_the_results": {"notes": ["Within 1.5 eV of the Fermi level the density of states, per eV and atom and averaged over about 0.1 eV, is highest (0.99) at +0.60 eV. It stays above half of that from +0.08 to +1.48 eV. Within 1.5 eV of the Fermi level it is lowest (0.24) at −0.30 eV."]}, "run_times": {"this_property": ["Our DFT code, r²SCAN single point with density of states, 2 runs (5 atoms, 9×9×9 k-mesh, 17×17×17 k-mesh for the density of states): 16 to 23 s each on 16 vCPUs (AMD EPYC).", "Of these, the runs added for the analysis of the shells (methods run: r²SCAN) used 4.3 vCPU-minutes.", "Of these, the runs added for the analysis of the Fermi level (methods run: r²SCAN) used 6.1 vCPU-minutes.", "A calculation may also rest on runs that weren't added for it."]}}